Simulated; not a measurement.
{"formula": "Pb2HfS4", "space_group": "Pbam", "property": "refractive index and optical absorption", "method": {"name": "r²SCAN+rVV10 by independent particles, moved to HSE06's gap, without excitons, local fields, phonons or spin–orbit coupling", "program": "dft", "known_error": "In our tests on 54 crystals with direct gaps over 1.2 eV, it missed the refractive index measured below the gap by 3% on average, while Abbe numbers were about a quarter too high, and absorption near the edge was often only half the measured."}, "notes": ["If p, d or f levels of Pb form a band edge, spin–orbit coupling mixes them, which can brighten a weak or forbidden transition, though not one that parity forbids, and can shrink the spread between polarisations.", "The onsets share the error of HSE06's gap. In our tests on 56 compounds of Tl, Pb or Bi, HSE06 without spin–orbit coupling missed the measured gap by 0.5 eV on average, and was usually too wide.", "Coordinates of k are in the reciprocal axes of the conventional cell.", "The remaining notes are on the crystal's structure and ground state.", "Without spin–orbit coupling, the gap in r²SCAN+rVV10 of a compound of Pb, Bi or Po can be far wider than the real one, as it is in PbTe and Bi₂Te₃.", "With spin–orbit coupling a gap in r²SCAN+rVV10 is usually too narrow, so it needn't be nearer the real one than the gap without."], "caution": "Some of these results are doubtful; see the notes after them.", "structure": {"cell": {"a": 7.374, "b": 12.076, "c": 3.846}, "sites": [["Pb", "4g", 0.1096, 0.3278, 0], ["Hf", "2b", 0, 0, 0.5], ["S", "4g", 0.2205, 0.0487, 0], ["S", "4h", 0.1174, 0.8028, 0.5]], "relaxed_in": "r²SCAN+rVV10", "starting_structure": "a calculated one from the Alexandria database"}, "values": {"refractive_index_at_long_wavelengths": 3.04, "electronic_permittivity": 9.24, "refractive_index_at_589_nm": 3.55, "refractive_index_at_589_nm_by_polarisation": {"along a": 3.84, "along b": 3.29, "along c": 3.49}, "birefringence_at_long_wavelengths": 0.258, "birefringence_at_589_nm": 0.552, "abbe_number": null, "onset_of_direct_absorption_at_1_per_μm_eV": 1.98, "onset_above_band_gap_eV": 0.19, "onset_of_direct_absorption_at_10_per_μm_eV": 2.83, "direct_absorption_at_589_nm_per_μm": 2.4, "efficiency_of_an_ideal_solar_cell_0.5_μm_thick_by_direct_absorption_percent": 20.8}, "ground_state": {"method": "r²SCAN+rVV10", "program": "dft", "energy_above_hull_meV_per_atom": 28, "magnetic_order": "none"}, "notes_on_the_results": {"notes": ["Every transition is moved up by 0.36 eV, which makes the least direct gap 1.86 eV, as in HSE06. The band gap in HSE06 is 1.80 eV, and without phonons nothing is absorbed between the two.", "The transition across r²SCAN+rVV10's least direct gap, at the zone-boundary point k = (0, 0, 0.5), is weak: its Kane energy 2|p|²/m is 0.64 eV, as a mean over polarisations (0.00 along a, 0.00 along b and 1.9 along c). The first transition at that point whose mean Kane energy is 1 eV or more lies 1.17 eV higher.", "Some polarisation reaches 1 per μm at 1.96 eV, and at 2.13 eV all of them do, a spread of 0.17 eV. By axis, it is first reached at 1.96 eV along a, 2.13 eV along b and 2.00 eV along c.", "Up to 9 eV, the mean ε₂, smoothed by 0.1 eV, has a peak of 20 at 3.9 eV.", "Light of 589 nm lies above the direct gap, so the index there is the real part of a complex one, which we haven't tested and which can change fast with the wavelength. The mean index rises by 0.3127 from 656 to 486 nm, for an Abbe number of 8.2, which doesn't count, since the crystal absorbs at or near those wavelengths.", "Sunlight (AM1.5G) offers 19.7 mA/cm² above the band gap of 1.80 eV, of which a film 500 nm thick on a mirror, with no reflection at its front, absorbs 15.1 by direct transitions. With only the radiative loss of a perfect absorber with that gap, a film's efficiency would be 20.8%.", "Spin–orbit coupling, which is left out, narrows the least direct gap by 0.32 eV, and may move the onsets by as much. The absorption at 589 nm could then be much stronger. A solar cell's efficiency could be far from this one."]}, "run_times": {"this_property": ["HSE06 single point with band energies (14 atoms, 48 k-points, bands at 4 k-points): 18 s on 16 vCPUs (AMD EPYC).", "r²SCAN+rVV10 single point with independent-particle optics (14 atoms, 60 k-points, 30-point k-mesh for the optics, 151 bands, k·p interpolation between the k-points): 39 s on 4 vCPUs (AMD EPYC).", "r²SCAN+rVV10 single point with independent-particle optics (14 atoms, 60 k-points, 1 k-point for the optics, 32 empty bands): 16 s on 4 vCPUs (AMD EPYC).", "Together these used 8.5 vCPU-minutes."]}}